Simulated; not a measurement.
{"step": "CH2CHCHCH* → CH2CHCCH* + H*", "face": "Ru(10-15)", "about": "Part of a network of reactions for the thermal atomic layer deposition of Ru on itself. The slab was cut from the crystal at rev-vdW-DF2's lattice (a = 2.711, c = 4.276 Å), and is 7.2 Å thick, with its lowest 50% of atoms held. It has narrow (0001) terraces, between steps of both close-packed sorts. In rev-vdW-DF2's tests of this slab with Cl, CO and an adatom, a finer k-mesh than the energies' moved an energy of adsorption by up to 0.01 eV (0.6%), a wider cell (where the site was the same) by 0.01 eV (0.6%), and more held layers by 0.13 eV (7.0%), where the percentages are of those energies' mean size.", "method": "Plane-wave PAW DFT in our DFT code. rev-vdW-DF2 made the structures and vibrations, from starts that learned potentials proposed, and r²SCAN+rVV10, optB88-vdW and RPBE are single points on those structures. optB88-vdW is close kin to rev-vdW-DF2, so their agreement shows little, and RPBE has no dispersion, so it binds large fragments too weakly. A star marks what is adsorbed. Each fragment is alone in its cell on a clean face, where a film that grows is crowded and rough. Energies are electronic, with no zero-point energy unless they say so. The slab is Ru80, with its lowest 40 atoms held, in a cell of 1.35 nm² by 22.5 Å, with a dipole correction. Its k-mesh is 2×2 shifted for structures and 3×3 for energies, which are extrapolated from a Gaussian smearing of 0.2 eV. Each energy had a search for lower electronic states. rev-vdW-DF2's also tested for a magnet, and the other methods have spin only where it found one. Wavenumbers are with the slab held still, so by the reduced mass the stretch of a bond to one of its atoms is too low, by up to about half where that atom is much the lighter. Reactants and products are each at their lowest found, and apart, from runs that aren't among those timed here. Atoms count as bonded within 1.22 times the sum of their covalent radii plus 0.1 Å, and hollows of different stacking aren't told apart.", "search": "The learned potential PET-MAD began 18 scans and 40 guesses with the bonds half made, and refined the lowest, which it also tried at 24 other places. Another learned potential climbed from 32 copies of the lowest tops. DFT tried 2 of the lowest paths, and a lower one may exist. Moves between sites and conformers are taken to be faster than the step. One calculator jumped between all these structures, which is the likely cause of any warning on its trajectory's energy.", "known_errors": ["Against 15 barriers of small molecules on Ru, Rh, Ir and NiAl, derived from measurements (three are those of functionals that match molecular beams, one of them RPBE), the mean absolute error was 0.41 eV (46% of the mean size) in rev-vdW-DF2, 0.50 (55%) in r²SCAN+rVV10, 0.35 (39%) in optB88-vdW and 0.16 (18%) in RPBE. On average rev-vdW-DF2 put the 7 from the gas 0.56 eV (77%) too low, the 5 splittings on the surface 0.29 eV (31%) too low and the 3 recombinations 0.28 eV (22%) too high. In rev-vdW-DF2, 29 differences between them of over 0.2 eV (0.87 on average) were 58% off, and 86% had the right sign. So rev-vdW-DF2 missed our pass mark (0.2 eV and 25%, with differences under 50% off and 85% right in sign). RPBE met it. Trends between faces are barely tested. No measured case had a halogen, a precursor or a large ligand, or was on Mo or a silicide.", "A random 162 steps were searched again on PET-MAD alone, about three times as hard and from another seed. In rev-vdW-DF2 its top was over 0.1 eV lower (about 14% of a typical barrier) in 24, and that much higher in 11. Only 10 of the lower ones were converged saddles that lead to the products, and those were at most 0.5 eV lower.", "As a test of the program alone, VASP made r²SCAN+rVV10 single points on the same structures for 1099 steps of smaller fragments without spin. Its barriers differed from our DFT code's by a mean 0.004 eV (0.6% of their mean size), and by at most 0.03."], "outcome": "The top is a saddle that was converged on DFT's forces, with a negative curvature along its mode. DFT relaxations from its two sides gave the structures before and after it. Those could stop at 0.05 eV/Å, so either may be a shelf and no true minimum.", "top_above_the_reactants_eV": {"rev-vdW-DF2": 0.38, "r²SCAN+rVV10": 0.4, "optB88-vdW": 0.4, "RPBE": 0.36, "range": "0.04 eV, 10% of their mean size (0.02 eV without RPBE)"}, "reaction_energy_eV": {"rev-vdW-DF2": -0.44, "r²SCAN+rVV10": -0.45, "optB88-vdW": -0.49, "RPBE": -0.43, "range": "0.06 eV, 13% of their mean size (0.05 eV without RPBE)", "signs": "agree"}, "rates": {"about": "By transition-state theory, at kT/h over the highest in free energy of the top and the two sides, with no tunnelling, diffusion or count of equivalent paths. Where two fragments meet, a constant is per site, and is to be multiplied by both coverages. The adsorbate's atoms vibrate harmonically on a rigid slab, with imaginary modes and those under 50 cm⁻¹ raised to that, which understates the entropy of what is loosely bound.", "°C": [200, 300, 400], "forward": {"rev-vdW-DF2_zero_point_change_to_the_top_eV": -0.1, "rev-vdW-DF2_prefactor_over_the_top_at_300_°C_per_s": "7.0e+12", "log10_rate_constant_per_s": {"rev-vdW-DF2": [9.8, 10.3, 10.8], "r²SCAN+rVV10": [9.5, 10.1, 10.6], "optB88-vdW": [9.5, 10.1, 10.6], "RPBE": [10.0, 10.5, 10.9], "range": [0.5, 0.4, 0.3], "range_without_RPBE": [0.3, 0.2, 0.2]}}, "backward": {"rev-vdW-DF2_zero_point_change_to_the_top_eV": -0.02, "rev-vdW-DF2_prefactor_over_the_top_at_300_°C_per_s": "5.2e+12", "log10_rate_constant_per_s": {"rev-vdW-DF2": [4.1, 5.6, 6.7], "r²SCAN+rVV10": [3.7, 5.3, 6.4], "optB88-vdW": [3.4, 5.1, 6.2], "RPBE": [4.4, 5.9, 6.9], "range": [1.0, 0.8, 0.7], "range_without_RPBE": [0.7, 0.5, 0.5]}}}, "in_rev-vdW-DF2": {"apart": {"CH2CHCHCH*": "C to 3 Ru; H to 1 Ru; C to 2 Ru (×2); C to 1 Ru", "CH2CHCCH*": "C to 2 Ru (×2); C to 1 Ru (×2)", "H*": "H to 2 Ru"}, "along_the_path": {"before": {"eV_against_the_top_on_the_structures_mesh": -0.22, "parting_C3–H4_Å": 1.16, "bonded": "C to 3 Ru; H to 1 Ru (×2); C to 2 Ru; C to 1 Ru (×2)"}, "top": {"eV_against_the_top_on_the_structures_mesh": 0.0, "parting_C3–H4_Å": 1.56, "bonded": "C to 3 Ru; H to 1 Ru (×2); C to 2 Ru; C to 1 Ru (×2)"}, "after": {"eV_against_the_top_on_the_structures_mesh": -0.72, "parting_C3–H4_Å": 2.92, "bonded": "C to 3 Ru; H to 1 Ru; C to 2 Ru; H to 2 Ru; C to 1 Ru (×2)"}}, "at_the_top": {"bonds_to_the_slab_Å": {"C1–Ru(s)": [2.08, 2.14, 2.15], "H2–Ru(s)": [1.87], "C3–Ru(s)": [2.14, 2.16], "H4–Ru(s)": [1.69], "C5–Ru(s)": [2.17], "C7–Ru(s)": [2.25]}, "own_bonds_Å": {"C1–H2": 1.2, "C1–C3": 1.45, "C3–C5": 1.44, "C5–H6": 1.1, "C5–C7": 1.42, "C7–H8": 1.09, "C7–H9": 1.09}, "bader_charge_e": -0.78, "bader_charges_e": {"C1": -0.43, "H2": 0.01, "C3": -0.22, "H4": -0.07, "C5": -0.08, "H6": 0.06, "C7": -0.13, "H8": 0.04, "H9": 0.05}, "work_function_eV": {"clean": 4.87, "with_it": 4.62}, "d_band_centre_of_the_bonded_atoms_when_clean_eV": -1.45, "largest_move_of_a_slab_atom_Å": 0.1, "wavenumbers_cm-1": "836i 120 191 281 300 340 422 480 486 552 611 634 693 847 879 903 1074 1177 1209 1288 1369 1442 1715 2058 3026 3034 3117", "structure_Å": "C1 0.00 0.00 0.09; H2 -0.93 -0.09 0.84; C3 1.22 0.19 0.85; H4 1.84 -1.14 1.37; C5 1.45 1.25 1.80; H6 0.61 1.90 2.08; C7 2.78 1.59 2.15; H8 2.96 2.50 2.73; H9 3.55 0.82 2.23; Ru(s) 0.12 1.47 -1.46; Ru(s) 0.42 -1.31 -1.47; Ru(s) -1.99 -0.15 -0.70; Ru(s) 2.42 1.73 -0.07; Ru(s) 2.70 -1.04 -0.08"}}, "run_times": ["a search for a fragment's poses with the learned potential PET-MAD (89 atoms): 494 s on 16 vCPUs (AMD EPYC).", "a search for a step's saddles with the learned potential PET-MAD (89 atoms): 731 s on 16 vCPUs (Intel Xeon).", "rev-vdW-DF2 search for a saddle and its ends in our DFT code, with the learned potential PET-MAD choosing the steps (89 atoms): 692 s on 16 vCPUs (AMD EPYC).", "rev-vdW-DF2 relaxation of a slab in our DFT code (80 atoms): 45 s on 16 vCPUs (AMD EPYC).", "rev-vdW-DF2 single point on a slab in our DFT code, with a search for lower electronic states, 3 runs (80 to 89 atoms): 29 to 826 s each on 16 vCPUs (AMD EPYC, Intel Xeon).", "r²SCAN+rVV10 single point on a slab in our DFT code, with a search for lower electronic states, 2 runs (80 to 89 atoms): 156 to 333 s each on 16 vCPUs (AMD EPYC, Intel Xeon).", "optB88-vdW single point on a slab in our DFT code, with a search for lower electronic states, 2 runs (80 to 89 atoms): 54 to 160 s each on 16 vCPUs (AMD EPYC, Intel Xeon).", "RPBE single point on a slab in our DFT code, with a search for lower electronic states, 2 runs (80 to 89 atoms): 37 to 61 s each on 16 vCPUs (AMD EPYC, Intel Xeon).", "searches for saddles and their ends with a learned potential, and not DFT (89 atoms): 21 s on one shared H100.", "rev-vdW-DF2 force constants of an adsorbate by finite differences in our DFT code, 2 runs (89 atoms): 589 to 826 s each on 16 vCPUs (AMD EPYC)."]}